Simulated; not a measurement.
{"formula": "TiTaSn4", "space_group": "I4/mcm", "property": "relaxed structure and formation energy", "method": {"name": "r²SCAN", "program": "dft", "known_error": "On alloys and other crystals with few anions or none in our tests, it missed measured formation enthalpies by 0.05 eV per atom and volumes by 1.5% on average. Its competing phases and elements may have used any of our builds. Put on one zero, their energies agreed within 0.13 meV per atom in nine of ten, but about one magnetic run in fifty ended in another state."}, "notes": ["A learned potential took the relaxation's first steps, and DFT finished it. No distortion of lower symmetry was looked for, except any that an order of spins or orbitals brings, so the crystal may be unstable against one.", "The values with spin–orbit coupling rest on a further run, with no atom moved. All the others leave it out.", "The hull is built from a list of measured and predicted phases of these elements, in the same method. Most of those were relaxed by a learned potential and then loosely by DFT, which in a few left the potential's cell as it was.", "In our tests the cohesive energies of 22 transition metals missed by 0.4 eV per atom on average, and a compound carries its elements' errors in proportion.", "The states at the Fermi level are averaged over about 0.1 eV.", "The formation energy is relative to ω-Ti (lower in r²SCAN than its usual form), bcc Ta and grey Sn.", "Our list of phases has no other structure of this formula, so none was compared.", "r²SCAN puts grey tin, the reference for Sn, about 0.1 eV per atom too far below white tin, the metal (against the real difference in Mehl et al., arXiv:2010.07168). So a metal's formation energy can be about 0.1 eV too high for each Sn atom, as our fit to measured intermetallics also finds, with a wide scatter. That changes its energy above the hull only where elemental Sn is a competing phase."], "structure": {"cell": {"a": 6.913, "c": 11.322}, "sites": [["Ti", "4c", 0, 0, 0], ["Ta", "4a", 0, 0, 0.25], ["Sn", "16l", 0.1575, 0.6575, 0.1322]], "relaxed_in": "r²SCAN", "before_relaxation": {"source": "a calculated one from the Alexandria database", "space_group": "I4/mcm", "cell": {"a": 6.93, "c": 11.407}, "sites": [["Ti", "4c", 0, 0, 0], ["Ta", "4a", 0, 0, 0.25], ["Sn", "16l", 0.1581, 0.6581, 0.1316]]}}, "values": {"formation_energy_eV_per_atom": -0.068, "energy_above_hull_meV_per_atom": 77, "cohesive_energy_eV_per_atom": 4.35, "band_gap_eV": 0.0, "states_at_fermi_level_per_eV_per_atom": 0.63, "unenhanced_sommerfeld_coefficient_mJ_per_K2_per_mol_of_atoms": 1.48, "density_g_per_cm3": 8.64, "volume_Å3_per_atom": 22.54, "magnetic_order": "none", "formation_energy_with_spin_orbit_eV_per_atom": -0.068, "band_gap_with_spin_orbit_eV": 0.0, "states_at_fermi_level_with_spin_orbit_per_eV_per_atom": 0.61, "dimensions_of_bonding": 3, "is_polar": false, "nearest_neighbours_Å": {"Ti–Ta": 2.83, "Ta–Sn": 2.93}, "neighbours": {"Ti": "2 Ta at 2.83 Å and 8 Sn at 3.01 Å", "Ta": "2 Ti at 2.83 Å and 8 Sn at 2.93 Å", "Sn": "2 Ta at 2.93 Å, 5 Sn at 2.99 to 3.44 Å and 2 Ti at 3.01 Å"}, "lowest_mixture_of_other_formulas": [{"formula": "Ti2Sn3", "space_group": "Cmce", "share_of_atoms": 0.417, "formation_energy_eV_per_atom": -0.303, "structure_is_from": "the Materials Project"}, {"formula": "Sn", "share_of_atoms": 0.378}, {"formula": "Ta13Sn3", "space_group": "Pmmm", "share_of_atoms": 0.205, "formation_energy_eV_per_atom": -0.091, "structure_is_from": "our own calculations"}], "energy_above_that_mixture_meV_per_atom": 77}, "notes_on_the_results": {"notes": ["No lower state came from starting with parallel or opposed spins. The first, coarse run had moments, which died in the relaxation."]}, "run_times": {"relaxation_and_ground_state": ["The learned potential PET-MAD, first guess at the structure, which DFT may not use (12 atoms): 16 s on 4 vCPUs (AMD EPYC).", "r²SCAN single point, 8 runs (12 atoms): from 8 s (128 k-points, light settings) to 33 s (5×5×5 k-mesh, spin-polarised, light settings) on 4 vCPUs, summing to 2.8 min.", "r²SCAN single point, 4 runs (24 atoms, 64 k-points, spin-polarised, light settings): 11 to 26 s each on 16 vCPUs (AMD EPYC), summing to 76 s.", "r²SCAN relaxation, 3 runs (12 atoms, 5 steps): from 14 s to 19 s (both of those: 144 k-points, spin-polarised) on 16 vCPUs (AMD EPYC), summing to 49 s.", "r²SCAN single point with band energies (12 atoms, 200 k-points, bands at 90 k-points): 7 s on 16 vCPUs (AMD EPYC).", "r²SCAN single point with density of states (12 atoms, 75 k-points, 600-point k-mesh for the density of states): 27 s on 4 vCPUs (Intel Xeon).", "r²SCAN+SOC single point with density of states (12 atoms, 75 k-points, 600-point k-mesh for the density of states): 21 s on 16 vCPUs (AMD EPYC).", "Together these used 55 vCPU-minutes."]}}